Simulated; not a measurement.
{"formula": "La6Al2O", "space_group": "Fm-3m", "property": "orbital make-up of the electronic states", "method": {"name": "r²SCAN, with Löwdin's projections of the states", "program": "our DFT code", "known_error": "In our tests on 61 crystals, our DFT code and VASP agreed within 0.05 eV on a centre and 1 point on a share nine times in ten, but another choice of orbitals often changes a share by 10 to 60% of itself, and typically moves a centre by 0.1 eV, or by 0.3 for an early metal's d and 0.7 for a metal's p."}, "notes": ["Our DFT code projects the states on free atoms' orbitals, made orthogonal by Löwdin's method, and our own script averages over energy, so counts and shares are approximate.", "A shell's centre is the mean energy of the middle 80% of its filled states, over all its element's atoms, and its marks are the means around their 10% and 90% points. Its count includes its share of the bonds, so a formally empty shell has one too.", "What a shell has below the lowest energy that is counted, as in the 2s bands of N, O and F, is left out, so its count can be short.", "Energies are from the Fermi level, and states are counted down to −12 eV. A shell may have gaps between its marks, so its centre is a mean and needn't be a level. Weight in a distant band can pull a mark far out, and the centre too.", "Densities of states are of both spins, and are converged to about 5%, except beside narrow peaks and in dips. Those at the Fermi level are averaged over about 0.1 eV, so beside a steep edge they take in its tail.", "The rest of the states lies in shells that aren't named, such as most elements' outer s, or in no orbital, as between the atoms. Most metals' empty p shells aren't projected on, so their neighbours' counts and shares take in part of that weight.", "The d shell of La is wide enough to take in part of the neighbours' states, so its weight in the filled states and at the Fermi level can be too high.", "The f shell of La is empty in the free atom, so its count is mixed in from other states, and its weight in the filled states and at the Fermi level depends much on the projection."], "values": {"filled_shells": {"La 5d": {"electrons_per_atom": 2.1, "centre_eV": -1.36, "lower_mark_eV": -4.9, "upper_mark_eV": -0.3}, "La 4f": {"electrons_per_atom": 0.1, "centre_eV": -1.21, "lower_mark_eV": -5.4, "upper_mark_eV": -0.2}, "Al 3p": {"electrons_per_atom": 2.1, "centre_eV": -1.33, "lower_mark_eV": -2.1, "upper_mark_eV": -0.6}, "O 2p": {"electrons_per_atom": 4.6, "centre_eV": -5.6, "lower_mark_eV": -5.8, "upper_mark_eV": -5.2}}, "states_at_the_fermi_level_per_eV_per_atom": 0.82, "mean_states_per_eV_per_atom_in_ranges_from_the_fermi_level": {"−1.5 to 0 eV": 1.01, "−0.3 to 0 eV": 0.58, "0 to 0.3 eV": 1.24, "0 to 1.5 eV": 1.26}, "shares_at_the_fermi_level_percent": {"La 5d": 77, "La 4f": 9, "Al 3p": 7, "O 2p": 1, "the rest": 7}, "states_at_the_fermi_level_per_eV_per_atom_of_its_element": {"La 5d": 0.95, "La 4f": 0.11, "Al 3p": 0.25, "O 2p": 0.082}}, "structure": {"cell": {"a": 10.111}, "sites": [["La", "24e", 0.2482, 0, 0], ["Al", "8c", 0.25, 0.25, 0.25], ["O", "4a", 0, 0, 0]], "relaxed_in": "r²SCAN", "starting_structure": "a calculated one from the Alexandria database"}, "ground_state": {"method": "r²SCAN", "program": "our DFT code", "energy_above_hull_meV_per_atom": 121, "magnetic_order": "none"}, "notes_on_the_results": {"notes": ["Within 1.5 eV of the Fermi level the density of states, per eV and atom and averaged over about 0.1 eV, is highest (1.77) at +1.05 eV. It stays above half of that from +0.03 to +1.33 eV. Within 1.5 eV of the Fermi level it is lowest (0.51) at −0.15 eV."]}, "run_times": {"this_property": ["Our DFT code, r²SCAN single point with density of states (9 atoms, 6×6×6 k-mesh, 11×11×11 k-mesh for the density of states): 26 s on 4 vCPUs (AMD EPYC)."]}}